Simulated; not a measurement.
{"formula": "CdRhIO6", "space_group": "P-31c", "property": "effective masses", "method": {"name": "r²SCAN without spin–orbit coupling or phonons, as the bare bands' conductivity masses, averaged over each edge's carriers at 300 K", "program": "The DFT code and BoltzTraP2 26.3.1"}, "notes": ["A carrier's mass is the harmonic mean over directions.", "The distance to the next band is the least at one k-point, among the states within 0.1 eV of the edge.", "Coordinates of k are in the reciprocal axes of the conventional cell.", "The remaining notes are on the crystal's structure and ground state.", "The gap of an oxide of Zn, Cd, In or tetravalent Sn in r²SCAN is often half the real one."], "caution": "Some of these results are doubtful; see the notes after them.", "values": {"electron_mass_mₑ": 0.56, "electron_masses_by_direction_mₑ": {"in the ab plane": 0.64, "along c": 0.44}, "electron_density_of_states_mass_mₑ": 0.55, "effective_density_of_conduction_states_at_300_K_per_cm3": 1e+19, "conduction_bottom_at": "Γ", "distance_to_the_next_conduction_band_eV": 1.15, "hole_mass_mₑ": 4.5, "hole_masses_by_direction_mₑ": {"in the ab plane": 3.9, "along c": 6.3}, "hole_density_of_states_mass_mₑ": 16, "effective_density_of_valence_states_at_300_K_per_cm3": 1.6e+21, "valence_top_at": "near k = (0.46, −0.23, 0.49)", "distance_to_the_next_valence_band_eV": 0.0}, "structure": {"cell": {"a": 5.179, "c": 9.608}, "sites": [["Cd", "2b", 0, 0, 0], ["Rh", "2c", "1/3", "2/3", 0.25], ["I", "2d", "2/3", "1/3", 0.25], ["O", "12i", 0.015, 0.3704, 0.6396]], "relaxed_in": "r²SCAN", "starting_structure": "a calculated one from the Alexandria database"}, "ground_state": {"method": "r²SCAN", "program": "dft", "energy_above_hull_meV_per_atom": 6, "magnetic_order": "none"}, "notes_on_the_results": {"notes": ["The gap of these bands, 1.17 eV, is well under HSE06's with spin–orbit coupling, 2.35, but HSE06 can overstate the gaps of such compounds, so either may be the nearer."], "on_the_method": {"known_error": "We have no test on bands as narrow as its holes', whose masses depend strongly on the functional, and whose real carriers often hop as small polarons."}}, "run_times": {"this_property": ["r²SCAN single point with band energies, 2 runs (18 atoms, 48 k-points): 9 s (bands at 1 k-point) and 23 s (bands at 40 k-points) on 4 vCPUs (Intel Xeon).", "r²SCAN single point with band energies, 4 runs (18 atoms, 48 k-points): from 19 s (bands at 246 k-points) to 29 s (bands at 320 k-points) on 16 vCPUs (Intel Xeon), summing to 88 s.", "BoltzTraP2, band interpolation and Boltzmann transport (18 atoms, 7 bands, 405 irreducible k-points): 7 s on 4 vCPUs (Intel Xeon).", "Together these used 26 vCPU-minutes."]}}